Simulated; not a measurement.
{"formula": "Rb3CaCe3Se8", "space_group": "R-3m", "property": "relaxed structure and formation energy", "method": {"name": "r²SCAN+rVV10", "program": "dft", "known_error": "On compounds with a large volume per atom in our tests, it missed measured formation enthalpies by 0.06 eV per atom and volumes by 1.7% on average. Its competing phases and elements may have used any of our builds. Put on one zero, their energies agreed within 0.13 meV per atom in nine of ten, but about one magnetic run in fifty ended in another state."}, "notes": ["A learned potential took the relaxation's first steps, and DFT finished it. No distortion of lower symmetry was looked for, except any that an order of spins or orbitals brings, so the crystal may be unstable against one.", "The hull is built from a list of measured and predicted phases of these elements, in the same method. Most of those were relaxed by a learned potential and then loosely by DFT, which in a few left the potential's cell as it was.", "The states at the Fermi level are averaged over about 0.1 eV.", "A label such as Se1 counts that element's sites, in the structure's order.", "The formation energy is relative to bcc Rb, fcc Ca, fcc Ce and trigonal Se.", "Our list of phases has no other structure of this formula, so none was compared.", "r²SCAN leaves the 4f electron of trivalent Ce at the Fermi level, which can make an insulator a metal. A partly filled 4f shell has several states in r²SCAN, and a calculation can end in one that is up to 0.1 eV per atom above the lowest.", "r²SCAN+rVV10 can give a metal moments that are too large, or that the real one lacks, and can choose the wrong order.", "The moment on Ce is the spin alone, without the orbital moment, which opposes the spin and is usually larger."], "caution": "Some of these results are doubtful; see the notes after them.", "values": {"formation_energy_eV_per_atom": -1.883, "energy_above_hull_meV_per_atom": 55, "cohesive_energy_eV_per_atom": 4.51, "band_gap_eV": 0.0, "states_at_fermi_level_per_eV_per_atom": 0.98, "unenhanced_sommerfeld_coefficient_mJ_per_K2_per_mol_of_atoms": 2.31, "density_g_per_cm3": 4.49, "volume_Å3_per_atom": 33.26, "magnetic_order": "ferromagnetic", "kind_of_order_is_decided_in_this_method": false, "net_moment_μB_per_formula_unit": 1.0, "dimensions_of_bonding": 3, "is_polar": false, "nearest_neighbours_Å": {"Ce–Se": 2.88, "Ca–Se": 2.97, "Rb–Se": 3.42}, "neighbours": {"Rb": "6 Se (2 at 3.42 and 4 at 3.47 Å) [RbSe₆ octahedron, angles 76 to 104°]", "Ca": "6 Se at 2.97 Å [CaSe₆ octahedron, angles 85 to 95°]", "Ce": "6 Se (4 at 2.88 and 2 at 2.93 Å) [CeSe₆ octahedron, angles 85 to 95°]", "Se1": "3 Ce at 2.93 Å and 3 Rb at 3.42 Å", "Se2": "2 Ce at 2.88 Å, 1 Ca at 2.97 Å and 2 Rb at 3.47 Å"}, "lowest_mixture_of_other_formulas": [{"formula": "RbCeSe2", "space_group": "R-3m", "share_of_atoms": 0.356, "formation_energy_eV_per_atom": -2.017, "structure_is_from": "the Materials Project"}, {"formula": "Rb4CaCe3Se8", "space_group": "R-3m", "share_of_atoms": 0.356, "formation_energy_eV_per_atom": -1.959, "structure_is_from": "Alexandria"}, {"formula": "RbCe2Se6", "space_group": "Immm", "share_of_atoms": 0.2, "formation_energy_eV_per_atom": -1.583, "structure_is_by_analogy": true}, {"formula": "CaSe", "space_group": "Fm-3m", "share_of_atoms": 0.089, "formation_energy_eV_per_atom": -2.337, "structure_is_from": "the Materials Project"}], "energy_above_that_mixture_meV_per_atom": 55}, "structure": {"cell": {"a": 8.531, "c": 23.749}, "sites": [["Rb", "9d", 0.5, 0, 0.5], ["Ca", "3a", 0, 0, 0], ["Ce", "9e", 0.5, 0, 0], ["Se", "6c", 0, 0, 0.2665], ["Se", "18h", 0.1617, 0.8383, 0.6016]], "relaxed_in": "r²SCAN+rVV10", "before_relaxation": {"source": "a calculated one from the Alexandria database", "space_group": "R-3m", "cell": {"a": 8.621, "c": 24.098}, "sites": [["Rb", "9d", 0.5, 0, 0.5], ["Ca", "3a", 0, 0, 0], ["Ce", "9e", 0.5, 0, 0], ["Se", "6c", 0, 0, 0.2675], ["Se", "18h", 0.1612, 0.8388, 0.6027]]}}, "notes_on_the_results": {"notes": ["Through its 6 Se, Ca shares edges with 6 Ce. Through its 6 Se, Ce shares edges with 2 Ca and 4 Ce. That count leaves out Rb.", "The magnetic order is undecided, since the lowest states are too close to rank with confidence.", "Any gap is under 0.05 eV. Its Fermi level lies less than 0.1 eV above a gap of about 0.7 eV, with 1 electron between them for every 15 atoms, and less than 0.1 eV below a gap of about 0.4 eV, with 2 holes between them for every 15 atoms."]}, "run_times": {"relaxation_and_ground_state": ["The learned potential PET-MAD, first guess at the structure, which DFT may not use (15 atoms): 16 s on 4 vCPUs (Intel Xeon).", "r²SCAN+rVV10 single point, 2 runs (15 atoms): 30 s (100 k-points, light settings) and 55 s (25 k-points, spin-polarised) on 4 vCPUs (Intel Xeon).", "r²SCAN+rVV10 single point, 3 runs (spin-polarised): from 70 s (15 atoms, 100 k-points, light settings) to 4.6 min (15 atoms, 6×6×6 k-mesh) on 16 vCPUs (Intel Xeon), summing to 7.8 min.", "r²SCAN+rVV10 relaxation (15 atoms, 108 k-points, spin-polarised, 5 steps): 4.7 min on 16 vCPUs (Intel Xeon).", "r²SCAN+rVV10 single point, 5 runs (spin-polarised): from 2.6 min (15 atoms, 128 k-points, light settings) to 28 min (30 atoms, 50 k-points, light settings) on 16 vCPUs (Intel Xeon), summing to 57 min.", "r²SCAN+rVV10 single point with band energies, 2 runs (15 atoms, 6×6×6 k-mesh, spin-polarised): 5.5 min (bands at 67 k-points) and 7.0 min (bands at 26 k-points) on 16 vCPUs (Intel Xeon).", "Together these used 22 vCPU-hours."]}}